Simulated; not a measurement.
{"formula": "Ti3ZnAl", "space_group": "Cmcm", "property": "magnetic ground state among collinear orders", "method": {"name": "r²SCAN", "program": "dft", "known_error": "On metals with no moment on V to Ni or in an f shell in our tests, it told rightly whether a magnet has a net moment or is an antiferromagnet in 4 of 7, gave moments to 7 of 18 that have no magnetic order, and made weak magnets' moments several times too large. Its competing phases and elements may have used any of our builds. Put on one zero, their energies agreed within 0.13 meV per atom in nine of ten, but about one magnetic run in fifty ended in another state."}, "notes": ["The moments are spins alone, and a site's is that within a sphere whose radius is about 0.4 of its atom's shortest bond.", "A label such as Ti1 counts that element's sites, in the structure's order.", "r²SCAN can give a metal moments that are too large, or that the real one lacks, and can choose the wrong order."], "caution": "Some of these results are doubtful; see the notes after them.", "structure": {"cell": {"a": 3.889, "b": 21.329, "c": 3.891}, "sites": [["Ti", "4c", 0, 0.0516, 0.25], ["Ti", "4c", 0, 0.2503, 0.25], ["Ti", "4c", 0, 0.4476, 0.25], ["Zn", "4c", 0, 0.8477, 0.25], ["Al", "4c", 0, 0.652, 0.25]], "relaxed_in": "r²SCAN", "starting_structure": "a calculated one from the Alexandria database"}, "values": {"magnetic_order": "antiferromagnetic", "kind_of_order_is_decided_in_this_method": true, "net_moment_μB_per_formula_unit": 0.0, "site_moments_μB": {"Ti1": [0.63, -0.63], "Ti2": [0.83, -0.83], "Ti3": [0.62, -0.62]}, "list_of_orders": [{"order": "the ground state's order (spins opposed in none of the Ti1–Ti3 pairs at 2.76 Å, none of the Ti2–Ti2 pairs at 2.76 Å and all of the Ti1–Ti1 pairs at 2.87 Å)", "energy_meV_per_magnetic_atom": -13.1}, {"order": "parallel spins (0.8 μB on only 1/3 of the Ti)", "energy_meV_per_magnetic_atom": 0}, {"order": "spins opposed in half of the Ti2–Ti2 pairs at 2.76 Å (0.6 μB on only 2/3 of the Ti)", "energy_meV_per_magnetic_atom": 5.1}]}, "ground_state": {"method": "r²SCAN", "program": "dft", "energy_above_hull_meV_per_atom": 23}, "notes_on_the_results": {"notes": ["By their coarse meshes of k-points, the list's energies can be several meV off.", "Spins are parallel out to 2.75 Å, and opposed in all of the Ti1–Ti1 pairs at 2.94 Å and in all of the Ti1–Ti3 pairs at 2.95 Å. The spins form (010) layers 2.2 to 4.2 Å apart, three up and three down.", "This is the lowest state found from ten collinear starts. The list's distances and energies, per Ti, are from rougher runs with fewer k-points, on the structure relaxed from parallel spins. With the two compared states relaxed and with the full k-points, this state lies 21 meV per Ti below parallel spins. The list leaves out further states, from +5.8 up."]}}